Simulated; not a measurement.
{"formula": "Cu9Se8", "space_group": "R3m", "property": "Bader charges", "method": {"name": "r²SCAN, with Bader's analysis of the density", "program": "our DFT code", "known_error": "In our tests on over 100 crystals, our DFT code's and VASP's mean charges of an element differed by 0.01 e in the median, and by about 0.3 e at most, in perchlorates, where our DFT code's match a calculation with all the electrons."}, "notes": ["Sites are numbered by element in the order of the structure's list, and are given only where an element's atoms differ by 0.05 e or more.", "A Bader charge is not an oxidation state: in a salt it's usually smaller, and in an alloy it also counts how the atoms share the space.", "Our own script averages the atoms' charges, and gives any maximum of the density on a bond between two like atoms of a non-metal or metalloid to those atoms.", "Electrons between the atoms, as in an electride, count as an atom's unless the density has a maximum there."], "values": {"mean_charges_e": {"Cu": 0.48, "Se": -0.54}, "charges_of_unlike_sites_e": {"Se1": -0.58, "Se2": -0.5, "Se3": -0.51, "Se4": -0.68, "Se5": -0.49, "Se6": -0.56, "Se7": -0.52, "Se8": -0.5}, "mean_basin_volumes_Å3": {"Cu": 14.0, "Se": 25.8}}, "structure": {"cell": {"a": 3.874, "c": 76.592}, "sites": [["Cu", "3a", 0, 0, 0], ["Cu", "3a", 0, 0, 0.0632], ["Cu", "3a", 0, 0, 0.1283], ["Cu", "3a", 0, 0, 0.2505], ["Cu", "3a", 0, 0, 0.5024], ["Cu", "3a", 0, 0, 0.6243], ["Cu", "3a", 0, 0, 0.688], ["Cu", "3a", 0, 0, 0.755], ["Cu", "3a", 0, 0, 0.8764], ["Se", "3a", 0, 0, 0.0323], ["Se", "3a", 0, 0, 0.1592], ["Se", "3a", 0, 0, 0.2814], ["Se", "3a", 0, 0, 0.4087], ["Se", "3a", 0, 0, 0.5332], ["Se", "3a", 0, 0, 0.6557], ["Se", "3a", 0, 0, 0.7853], ["Se", "3a", 0, 0, 0.9071]], "relaxed_in": "r²SCAN", "starting_structure": "a calculated one from the Alexandria database"}, "ground_state": {"method": "r²SCAN", "program": "our DFT code", "energy_above_hull_meV_per_atom": 21, "magnetic_order": "none"}, "notes_on_the_results": {"notes": ["The remaining notes are on the crystal's structure and ground state.", "The crystal's relaxation began in space group Cm with 17 atoms in the primitive cell, and ended within 0.03 Å of the higher symmetry of space group R3m."]}, "run_times": {"this_property": ["Our DFT code, r²SCAN single point with Bader charges (17 atoms, 338 k-points): 97 s on 16 vCPUs (Intel Xeon)."]}}